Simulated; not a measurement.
{"formula": "BaMoO4", "space_group": "Pnma", "property": "dielectric response", "method": {"name": "r²SCAN perturbation theory, at 0 K", "program": "dft"}, "notes": ["The indices and the reflectance, at normal incidence, hold well below the gap and above the vibrations, and the polarisability is by Clausius and Mossotti's relation. A single permittivity is a mean over directions, and the single index and the reflectance follow from the mean electronic permittivity. The principal indices are listed lowest first, and the birefringence is their spread.", "Tensors have x along a and y in the plane of a and b, and a Born tensor is that of the atom at its site's listed position, with a row for each direction of the field. An element's sites are numbered in the structure's order.", "The listed frequencies are harmonic, at Γ and transverse, with each degenerate set given once, and a negative one is imaginary. Stability away from Γ wasn't calculated.", "The remaining notes are on the crystal's structure and ground state.", "In a wide-gap oxide of Ti, V, Nb, Ta, Mo or W, the gap in r²SCAN is typically 0 to 15% below the measured edge of absorption, by our tests."], "caution": "The crystal's structure or ground state is in some doubt; see the notes after the results.", "structure": {"cell": {"a": 9.087, "b": 5.952, "c": 7.575}, "sites": [["Ba", "4c", 0.1812, 0.25, 0.1612], ["Mo", "4c", 0.0551, 0.25, 0.6866], ["O", "4c", 0.1896, 0.25, 0.5201], ["O", "4c", 0.3752, 0.25, 0.9008], ["O", "8d", 0.0764, 0.0057, 0.8179]], "relaxed_in": "r²SCAN", "starting_structure": "a guess, made by putting other elements into another crystal's structure, and relaxing or resizing it with learned potentials"}, "values": {"static_permittivity": null, "electronic_permittivity": 3.25, "ionic_permittivity": null, "refractive_index": 1.8, "principal_refractive_indices": [1.797, 1.803, 1.811], "birefringence": 0.014, "reflectance_below_the_gap": 0.082, "electronic_polarisability_Å3_per_formula_unit": 10.5, "static_permittivity_tensor": null, "electronic_permittivity_tensor": [[3.28, 0, 0], [0, 3.25, 0], [0, 0, 3.23]], "born_charges_e": [{"site": "Ba", "mean": 2.91, "tensor": [[3.02, 0, -0.55], [0, 2.69, 0], [-0.49, 0, 3.03]]}, {"site": "Mo", "mean": 3.65, "tensor": [[3.72, 0, 0.25], [0, 3.75, 0], [0.04, 0, 3.47]]}, {"site": "O1", "mean": -1.57, "tensor": [[-1.61, 0, 0.93], [0, -0.9, 0], [0.95, 0, -2.21]]}, {"site": "O2", "mean": -1.62, "tensor": [[-2.78, 0, 0.91], [0, -0.8, 0], [0.86, 0, -1.28]]}, {"site": "O3", "mean": -1.68, "tensor": [[-1.18, 0.08, -0.17], [0.03, -2.37, 0.86], [-0.09, 0.84, -1.5]]}], "infrared_active_frequencies_cm-1": [-58, 56, 74, 83, 93, 97, 108, 131, 163, 179, 187, 290, 307, 324, 324, 330, 341, 354, 357, 816, 834, 846, 877, 911, 922, 927], "permittivity_that_each_adds": null, "other_optical_frequencies_cm-1": [-55, -25, -4, 20, 37, 44, 53, 73, 82, 86, 87, 101, 105, 109, 113, 116, 117, 141, 143, 147, 152, 158, 296, 310, 312, 320, 322, 332, 344, 346, 348, 355, 356, 389, 817, 833, 834, 839, 846, 855, 886, 924, 926], "highest_polar_longitudinal_frequency_cm-1": 939}, "measured": ["Measured on BaMoO4 (I41/a): highest zone-centre phonon 892 cm⁻¹ (spontaneous Raman)."], "ground_state": {"method": "r²SCAN", "program": "dft", "energy_above_hull_meV_per_atom": 41, "magnetic_order": "none"}, "notes_on_the_results": {"notes": ["The static permittivity is too unsure to count as a result. A vibration at Γ is imaginary, at 58i cm⁻¹, so in r²SCAN the crystal would distort, unless zero-point motion or heat holds it. The ions' response holds only at a minimum. Moving the atoms along the vibration at 58i cm⁻¹ would lower the space group to Pna2_1. From the electrons and the real vibrations alone, the static permittivity would be 9.68 along a, 8.76 along b and 9.29 along c, with a mean of 9.24. That leaves out a polar vibration that came out imaginary or at zero, so a real crystal's value may be far higher for a field along that vibration's dipole.", "The lowest optical vibration's kinetic energy is 74% O and 19% Ba, and the highest one's 98% O.", "By site, the lowest vibration's kinetic energy is 29% O3, 28% O1, 19% Ba and 17% O2.", "The structure's symmetry forbids piezoelectricity.", "The remaining notes are on the crystal's structure and ground state.", "The crystal lies 41 meV per atom above another structure of this formula, a measured one (COD 2300459) in space group I4_1/a."], "on_the_method": {"known_error": "In our tests against measurements, in r²SCAN, electronic permittivities under 5, in transition metals' compounds, were typically 10% off (4 crystals)."}}, "run_times": {"this_property": ["r²SCAN DFPT Γ-point phonons, permittivity and Born charges with their ground state (24 atoms, 24 k-points, further k-points of its own for the field's response): 52 s on 16 vCPUs (AMD EPYC)."]}}